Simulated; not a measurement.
{"formula": "Tl2SeO4", "space_group": "Pnma", "property": "relaxed structure and ground state", "method": {"name": "LDA", "program": "dft", "in_general": "The crystal is relaxed with density functional theory in a plane-wave PAW code, using LDA, the local density approximation, with spin. DFT starts from a learned potential's guess (PET-MAD or PET-OMat) where that lies near the starting structure, and from the starting structure too where the guess goes far. A few collinear magnetic orders are tried wherever a moment survives, and the relaxation keeps the starting symmetry unless such an order lowers it. All this is at 0 K, for perfectly ordered crystals, without zero-point energy, spin–orbit coupling, a Hubbard U or long-range dispersion forces.", "caveats": ["Spin–orbit coupling, which is left out, may narrow this gap. In our tests on 202 insulators with thallium, pooled over methods from PBE and r²SCAN to hybrids and G₀W₀, it took 0.15 eV off the gap in the median, and up to 1.0.", "Its PAW files were made for PBE, and in tests two programs' LDA formation energies typically differed by 0.01 eV per atom, and by 0.02 in oxides."]}, "structure": {"cell": {"a": 7.658, "b": 5.659, "c": 11.177}, "sites": [["Tl", "4c", 0.0431, 0.25, 0.2342], ["Tl", "4c", 0.3174, 0.25, 0.9052], ["Se", "4c", 0.2829, 0.25, 0.5737], ["O", "4c", 0.3015, 0.25, 0.426], ["O", "4c", 0.4743, 0.25, 0.6409], ["O", "8d", 0.1742, 0.0085, 0.612]], "relaxed_in": "LDA", "starting_structure": "a measured one from the Crystallography Open Database", "before_relaxation": {"space_group": "Pnma", "cell": {"a": 7.938, "b": 6.084, "c": 10.965}, "sites": [["Tl", "4c", 0.0017, 0.25, 0.2162], ["Tl", "4c", 0.3283, 0.25, 0.9164], ["Se", "4c", 0.2915, 0.25, 0.5784], ["O", "4c", 0.218, 0.25, 0.4399], ["O", "4c", 0.495, 0.25, 0.5768], ["O", "8d", 0.2202, 0.032, 0.6448]]}}, "values": {"volume_Å3_per_atom": 17.3, "density_g_per_cm3": 7.57, "formation_energy_eV_per_atom": -0.97, "band_gap_eV": 3.01, "least_direct_gap_eV": 3.02, "magnetic_order": "none"}, "measured": ["Measured at 30 K: a = 7.938 Å, b = 6.084 Å and c = 10.965 Å (Journal of Solid State Chemistry 177, 1127, 2004; COD 1533173). The relaxed volume is 8.5% smaller. In the measured cell, the relaxed fractional coordinates put the farthest atom 0.72 Å from its measured place. One Se atom's 4 nearest O in the measured crystal lie at a mean of 1.62 Å, and in the relaxed one the same atoms lie at a mean of 1.65 Å. Either the calculation or the measurement may be at fault, since published coordinates are often much less sure than the cell."], "notes_on_the_results": {"notes": ["Relaxed Tl₂SeO₄: space group Pnma, 28 atoms in the primitive cell, 17.30 Å³ per atom, 7.57 g/cm³", "Neighbours: Tl1 has 8 O at 2.57 to 3.02 Å. Tl2 has 8 O at 2.68 to 3.19 Å [2 more O at 3.72 Å]. Se has 4 O (1 at 1.65 and 3 at 1.66 Å) [SeO₄ tetrahedron]. O1 has 1 Se at 1.66 Å and 4 Tl (1 at 2.57, 1 at 2.92 and 2 at 2.98 Å). O2 has 1 Se at 1.65 Å and 4 Tl (1 at 2.68, 2 at 3.02 and 1 at 3.19 Å). O3 has 1 Se at 1.66 Å and 4 Tl at 2.74 to 3.06 Å. The shortest Tl–Se distance is 3.48 Å and Tl–Tl 3.58 Å.", "DFT ends in this structure both from the starting structure and from a learned potential's guess.", "Formation energy: −0.970 eV per atom, from hcp Tl (space group P6_3/mmc), trigonal Se (space group P3_121) and O₂ molecules.", "Magnetism: no moments survive from a start with parallel spins.", "Band gap (LDA): 3.01 eV, indirect, from a point near k = (0.41, 0, 0) to a point near k = (0.33, 0, 0). At their nearest, the two edges' k-points lie 0.06 Å⁻¹ apart. The least direct gap is 3.02 eV, at a point near k = (0.39, 0, 0). Spin–orbit coupling, which is left out, may narrow this gap. In our tests on 202 insulators with thallium, pooled over methods from PBE and r²SCAN to hybrids and G₀W₀, it took 0.15 eV off the gap in the median, and up to 1.0. Here k is in the reciprocal axes of the conventional cell."]}, "run_times": {"this_calculation": ["The learned potential PET-MAD, first guess at the structure, which DFT may not use (28 atoms): 12 s on 4 vCPUs (AMD EPYC).", "LDA single point, 2 runs (28 atoms, spin-polarised): 34 s (16 k-points) and 36 s (24 k-points) on 4 vCPUs (Intel Xeon).", "LDA relaxation, 3 runs (28 atoms): from 21 s (18 k-points, 2 steps) to 56 s (16 k-points, 10 steps) on 4 vCPUs (Intel Xeon), summing to 2.0 min.", "LDA relaxation (28 atoms, 80 k-points, 2 steps): 11 s on 16 vCPUs (AMD EPYC).", "LDA single point with band energies (28 atoms, 16 k-points, bands at 59 k-points): 17 s on 16 vCPUs (AMD EPYC).", "LDA single point with band energies, 2 runs (28 atoms, 16 k-points): 24 s (bands at 12 k-points) and 33 s (bands at 18 k-points) on 4 vCPUs (Intel Xeon).", "Together these used 25 vCPU-minutes."]}}